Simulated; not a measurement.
{"material": "amorphous B₅₅Si₄₅ oxide", "family": "silicate glasses and oxynitrides", "design": {"base": "B", "second": "Si", "second_percent": 45, "third": null, "third_percent": 0, "fourth": null, "fourth_percent": 0, "nitrogen": 0}, "nominal_atomic_percent": {"B": 20.18, "O": 63.3, "Si": 16.51}, "method": "One cell of this glass, which learned potentials quenched from the melt and DFT then relaxed. One cell's values scatter about the glass's. Springs kept the hot anions from pairing. So fast a quench leaves more disorder than a real glass has, and the composition may really crystallise or unmix. VASP then calculated the cells in r²SCAN+rVV10 at one k-point, without spin. A learned potential proposes how the ions follow a strain or a field, and directions in which it slides are pinned. That can leave one cell's modulus a fifth too high. The moduli are Voigt's averages, an upper bound. Neighbours are counted within 1.32 times the cation's usual distance to its three nearest anions, and their means are over the cations. The mean bond length averages each kind of bond's median. The formation energy is from the elements' crystals and molecules, with no correction. The electrons' responses are plain r²SCAN's. The spectrum is of independent electrons on a finer mesh, with the empty bands raised by HSE06's shift. Tauc's line is fitted where α is 30,000 to 200,000 per cm, and no gap is given where it ends well below the cells' lowest transitions. The index is at 633 nm, from ε∞ in a finite field, with that spectrum's dispersion.", "check_against_measurements": {"summary": "Against measurements on dense films and bulk glasses of oxides and oxynitrides, this method's mean error, and its root-mean-square error in a change, were: density 1% low and 5% (45 cases); Young's modulus 18% low and 21% (29 cases); index 1% high and 3% (34 cases); dielectric constant κ 3% low and 37% (76 cases); Tauc gap 13% low and 23% (31 cases, and 1 with no value). Over amorphous materials of all sorts, they were 1% high and 2% for 50 bond lengths, and 1% high and 13% for 53 coordination numbers. No formation energy or thermal conductivity was compared.", "properties": {"density": {"bar": "met", "least_change_taken_as_resolved": "12%"}, "Young's modulus": {"bar": "missed, with an error in a change of 21% (23% among films), against a bar of 11% and 64% for predicting no change", "least_change_taken_as_resolved": "26%"}, "refractive index": {"bar": "missed, with an error in a change of 4.1% among films, against a bar of 3.5% and 19% for predicting no change", "least_change_taken_as_resolved": "7%"}, "dielectric constant κ": {"bar": "missed, with an error in a change of 37% (45% among films), against a bar of 15% and 90% for predicting no change", "least_change_taken_as_resolved": "57%"}, "Tauc gap": {"bar": "missed, with an error in a change of 23%, against a bar of 9% and 39% for predicting no change", "least_change_taken_as_resolved": "26%"}, "mean bond length": {"bar": "missed, with an error in a change of 2.7% among films, against a bar of 2% and 22% for predicting no change", "least_change_taken_as_resolved": "4%"}, "mean coordination number": {"bar": "missed, with an error in a change of 13% (15% among films), against a bar of 10% and 69% for predicting no change", "least_change_taken_as_resolved": "17%"}}}, "atoms_in_the_cell": {"B": 20, "O": 62, "Si": 16}, "density_g_per_cm3": 2.266, "youngs_modulus_gpa": 55.736, "mean_coordination": 3.444, "mean_bond_length_angstrom": 1.497, "formation_energy_ev_per_atom": -2.736, "static_dielectric_constant": 4.038, "refractive_index": 1.514, "tauc_gap_ev": 8.13, "bulk_modulus_gpa": 37.216, "shear_modulus_gpa": 22.288, "electronic_dielectric_constant": 2.267, "hse06_gap_between_levels_at_gamma_ev": 7.361, "failures": [], "structure_from_the_learned_potential": {"cubic_cell_side_angstrom": 10.67, "positions_angstrom": {"B": [[4.603, 10.127, 9.745], [4.475, 2.336, 3.781], [9.231, 8.293, 8.422], [7.022, 7.16, 9.203], [2.547, 0.91, 3.199], [2.496, 1.632, 0.95], [2.565, 3.016, 9.75], [8.25, 6.621, 1.332], [4.621, 0.966, 7.73], [10.301, 5.153, 8.995], [6.477, 1.962, 2.232], [8.445, 2.425, 5.478], [8.796, 1.728, 3.248], [5.363, 6.825, 3.085], [2.409, 7.693, 2.968], [6.096, 6.875, 0.723], [1.563, 5.26, 3.115], [7.78, 4.868, 8.727], [8.171, 4.414, 4.09], [9.003, 6.46, 4.711]], "O": [[2.938, 0.754, 1.878], [9.055, 9.806, 3.053], [1.017, 1.42, 6.323], [1.089, 9.199, 10.595], [8.005, 10.395, 0.665], [6.473, 9.702, 2.725], [7.32, 3.667, 8.325], [1.807, 2.79, 8.626], [3.812, 5.442, 5.974], [9.674, 1.472, 2.249], [3.67, 9.298, 10.272], [6.958, 5.948, 8.578], [8.237, 1.843, 6.687], [2.798, 4.271, 10.234], [10.382, 0.842, 10.415], [9.881, 5.714, 5.437], [1.661, 6.572, 2.738], [0.571, 5.592, 9.877], [6.049, 7.452, 10.157], [8.996, 5.061, 9.345], [3.455, 1.436, 7.223], [3.131, 1.934, 10.444], [9.23, 7.77, 4.606], [9.248, 1.808, 4.554], [2.219, 9.871, 5.765], [9.883, 9.423, 8.806], [8.678, 3.882, 2.936], [10.253, 10.039, 5.391], [5.569, 10.64, 10.546], [4.702, 3.383, 4.624], [7.993, 5.786, 4.094], [2.988, 7.907, 4.186], [1.355, 0.467, 3.704], [2.594, 6.94, 0.047], [9.435, 6.001, 1.485], [1.319, 2.277, 1.205], [9.802, 7.416, 7.528], [3.743, 7.952, 6.655], [1.441, 0.169, 8.576], [0.019, 4.956, 7.693], [7.612, 1.191, 9.201], [7.973, 8.102, 8.949], [1.449, 6.74, 6.304], [4.591, 10.449, 8.414], [7.48, 9.568, 5.143], [4.801, 5.642, 3.409], [2.862, 6.036, 8.338], [5.733, 1.712, 7.48], [7.119, 5.94, 0.962], [2.589, 8.619, 1.992], [2.476, 4.601, 3.877], [5.201, 2.166, 2.643], [9.818, 3.426, 0.647], [5.911, 7.591, 4.074], [7.883, 3.658, 5.182], [4.798, 9.742, 4.946], [8.157, 7.964, 1.493], [0.508, 4.521, 2.678], [3.392, 1.55, 4.056], [7.414, 1.622, 3.162], [6.773, 2.037, 0.897], [5.296, 7.235, 1.756]], "Si": [[9.024, 9.361, 4.604], [2.198, 5.714, 9.767], [3.448, 8.915, 5.381], [6.159, 9.191, 4.24], [0.348, 10.243, 9.604], [1.911, 1.436, 7.686], [9.79, 4.486, 1.873], [1.001, 0.165, 5.276], [10.65, 6.263, 6.744], [3.957, 4.807, 4.507], [7.227, 2.112, 7.928], [2.501, 8.525, 0.372], [10.438, 1.939, 0.929], [7.905, 9.475, 1.963], [6.976, 0.742, 10.612], [2.98, 6.53, 6.825]]}}, "structure_relaxed_by_dft": {"cubic_cell_side_angstrom": 10.67, "positions_angstrom": {"B": [[4.606, 10.109, 9.745], [4.476, 2.327, 3.793], [9.217, 8.285, 8.404], [7.0, 7.166, 9.209], [2.551, 0.897, 3.2], [2.517, 1.615, 0.939], [2.578, 3.013, 9.753], [8.259, 6.632, 1.343], [4.631, 0.94, 7.716], [10.276, 5.141, 8.989], [6.479, 1.954, 2.231], [8.467, 2.43, 5.474], [8.811, 1.711, 3.238], [5.373, 6.833, 3.113], [2.404, 7.7, 2.981], [6.087, 6.893, 0.737], [1.571, 5.253, 3.111], [7.749, 4.859, 8.74], [8.177, 4.421, 4.074], [8.997, 6.478, 4.678]], "O": [[2.951, 0.744, 1.88], [9.05, 9.846, 3.067], [1.02, 1.437, 6.311], [1.085, 9.209, 10.597], [8.002, 10.389, 0.664], [6.471, 9.715, 2.738], [7.293, 3.655, 8.337], [1.816, 2.788, 8.628], [3.797, 5.439, 5.981], [9.681, 1.477, 2.229], [3.665, 9.286, 10.275], [6.924, 5.941, 8.607], [8.257, 1.852, 6.687], [2.793, 4.268, 10.248], [10.368, 0.837, 10.396], [9.898, 5.736, 5.387], [1.652, 6.577, 2.77], [0.565, 5.57, 9.863], [6.037, 7.476, 10.172], [8.974, 5.054, 9.346], [3.457, 1.419, 7.227], [3.158, 1.931, 10.437], [9.199, 7.792, 4.579], [9.265, 1.804, 4.544], [2.214, 9.874, 5.77], [9.888, 9.403, 8.794], [8.691, 3.893, 2.919], [10.252, 10.041, 5.404], [5.568, 10.633, 10.546], [4.704, 3.375, 4.638], [7.983, 5.794, 4.075], [3.001, 7.918, 4.192], [1.352, 0.456, 3.699], [2.574, 6.937, 0.061], [9.446, 6.002, 1.471], [1.33, 2.251, 1.176], [9.771, 7.41, 7.496], [3.738, 7.954, 6.668], [1.427, 0.17, 8.558], [10.648, 4.954, 7.676], [7.613, 1.189, 9.198], [7.958, 8.102, 8.938], [1.443, 6.739, 6.317], [4.597, 10.425, 8.41], [7.478, 9.596, 5.163], [4.827, 5.645, 3.446], [2.859, 6.036, 8.35], [5.747, 1.676, 7.454], [7.122, 5.968, 0.964], [2.58, 8.621, 1.998], [2.496, 4.593, 3.861], [5.21, 2.154, 2.661], [9.835, 3.426, 0.626], [5.923, 7.609, 4.096], [7.904, 3.664, 5.174], [4.797, 9.752, 4.968], [8.177, 7.972, 1.533], [0.526, 4.51, 2.654], [3.389, 1.539, 4.065], [7.429, 1.622, 3.154], [6.766, 2.033, 0.891], [5.294, 7.239, 1.783]], "Si": [[9.017, 9.382, 4.613], [2.193, 5.708, 9.777], [3.448, 8.92, 5.395], [6.159, 9.211, 4.259], [0.341, 10.238, 9.592], [1.911, 1.44, 7.678], [9.804, 4.487, 1.854], [0.998, 0.17, 5.276], [10.633, 6.26, 6.725], [3.964, 4.8, 4.518], [7.23, 2.105, 7.918], [2.492, 8.525, 0.379], [10.443, 1.936, 0.908], [7.906, 9.485, 1.975], [6.975, 0.737, 10.607], [2.975, 6.531, 6.836]]}}, "run_times": ["melt and quench on the learned potential PET-MAD-S 1.6, 6 runs (98 to 101 atoms): 3,330 to 10,803 s each on 4 vCPUs (AMD EPYC, Intel Xeon).", "r²SCAN+rVV10 relaxation in VASP, 6 runs (98 to 101 atoms): 198 to 913 s each on 16 vCPUs (AMD EPYC, Intel Xeon).", "r²SCAN response to a field in VASP, 4 runs (98 to 101 atoms): 693 to 1,843 s each on 16 vCPUs (AMD EPYC, Intel Xeon).", "r²SCAN+rVV10 force constants in VASP, 4 runs (98 to 101 atoms): 556 to 1,531 s each on 16 vCPUs (AMD EPYC).", "r²SCAN+rVV10 elastic constants in VASP, 6 runs (98 to 101 atoms): 639 to 1,144 s each on 16 vCPUs (AMD EPYC, Intel Xeon).", "HSE06 levels in VASP, 4 runs (98 to 101 atoms): 91 to 168 s each on 16 vCPUs (AMD EPYC, Intel Xeon).", "r²SCAN optical spectrum in VASP, 4 runs (98 to 101 atoms): 321 to 542 s each on 16 vCPUs (AMD EPYC, Intel Xeon).", "r²SCAN response to a field in VASP (again, by damped steps, as the Born charges had missed their sum rule), 3 runs (98 to 101 atoms): 947 to 5,569 s each on 16 vCPUs (AMD EPYC, Intel Xeon)."]}